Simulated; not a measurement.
{"material": "amorphous LaNbO₄ on Si", "family": "amorphous insulators on silicon, germanium and other cubic channels", "design": {"channel": "Si", "host": "Nb", "guest": "La", "share": 0.5, "nitrogen": 0}, "what": "band alignment of amorphous LaNbO₄ and Si(001), as the mean of 10 stacks", "method": "A stack is periodic, with two abrupt interfaces on Si(001), and has no native oxide, interlayer or hydrogen. No fixed charge is added. The insulator has just enough extra anions to take the electrons of the faces' cut bonds. The insulator was melted and quenched between the faces by the learned potential PET-MAD, with every mass set to 25 u, under restraints that keep the channel whole, its back bonds free of anions, the anions apart and the film unpolarised. Then r²SCAN relaxed it for up to about eight steps at one k-point, with the channel's inner planes held, and lined up the two sides by the potentials at their atoms. The insulator's edges are medians over 6 cells of the glass alone, which PET-MAD quenched and r²SCAN relaxed. They are from PBE0 with 1/ε∞ of exact exchange, in one snapshot of PET-MAD's zero-point and 300 K vibrations. The channel's edges are HSE06's at r²SCAN's lattice, with the valence edge raised as spin–orbit coupling raises r²SCAN's. The code is our DFT code, but for the channel's lattice and spin–orbit shift and the glass's ε∞, which are VASP's. VASP is version 6.6.1, in our patched build r9 for the channel, and our patched build r10 for the permittivity. Stacks and cells of the glass are tested by their structures, with limits of our own, and those that fail are left out of the means. A stack fails if no chain of bonds leads through its insulator, if it holds a molecule of N₂, or if it partly crystallised. A cell of the glass fails for either of the last two reasons, and also counts as partly crystallised if neighbouring cations' bond-order vectors q₆ overlap by over 0.5 on average. One with a bond between two anions is also run in r²SCAN on 2×2×2 k-points, and fails unless it has a gap of at least 0.5 eV there. Any that fail several tests are counted under only one. The method's own check against measurements was made without these tests. In 1 of the 6 cells of the glass that count, the relaxation stopped with a force of over 0.1 eV/Å left. The largest is 0.15 eV/Å. In 4 of the 6 cells of the glass that count, the conduction edge passes over a different number of empty levels in the snapshot than at rest, so its shift with the vibrations is partly a change of level. PET-MAD gives forces in two ways, as the gradient of its energy and by a quicker direct prediction, which needn't agree with it. The glass alone was quenched with the gradient. The stacks, and the glasses in the method's own check against measurements, were quenched with the direct forces. On average, the middles of the stacks' films are 88% as dense as the glass. The optical permittivity is from r²SCAN in VASP.", "check_against_measurements": {"summary": "This method failed its check, against internal photoemission from one group on 12 channels and photoemission from seven groups on silicon. Between channels, a change in the insulator's conduction edge over the channel's valence edge was 0.68 eV off (root mean square), where 0.5 was allowed and predicting no change gives 0.70. A change of insulator was 0.69 eV off for electrons, against 0.64, and 0.87 for holes, against 0.92. Without silica, both were about twice as far off as predicting no change. Against internal photoemission, the conduction edges of insulators other than silica lay 0.5 eV too low on silicon, on average, and 0.5 eV too high on germanium. Barriers for holes were 0.7 eV too high on average, and Al₂O₃'s and HfO₂'s on silicon 0.9 to 2.3 eV too high. Nine of the alloy channels weren't compared, SiGe among them. The channel's gap, which the barrier for electrons subtracts, is unchecked, as are the density, the permittivity and the bonds.", "properties": {}}, "caveats": ["The potential feels no long-range field, and it sets where the ions near the interface end up, and so the interface's dipole. Melting eight pairs again in r²SCAN moved their mean barriers by up to 0.7 eV, and the standard errors leave that out.", "A stack has a gap if r²SCAN gives it over 0.3 eV at its one k-point. The others are averaged in, and the mean is unsound if they are the majority.", "By our own rule, a cell is partly crystallised if its cations' strongest Bragg peak is over half a perfect crystal's. Glassy ones have 0.15 to 0.4 of it, and some lie between.", "The hybrid's gaps of these glasses can miss those of real films by about 2 eV either way. Silica's is 9.9 eV against a measured 8.9 (Afanas'ev and Stesmans, 2000)."], "against_photoemission": "This very pair wasn't compared. In the check's AlLaO₃ on Si, the insulator's conduction edge over the channel's valence edge is within 0.1 eV of one group's measured value, and the barrier for holes is 0.36 eV above what follows from that group's gap of the insulator. In the check's LaLuO₃ on Si, the insulator's conduction edge over the channel's valence edge is 0.12 eV below one group's measured value, and the barrier for holes is 0.21 eV above what follows from that group's gap of the insulator. In the check's LaScO₃ on Si, the insulator's conduction edge over the channel's valence edge is 0.18 eV below one group's measured value, and the barrier for holes is within 0.1 eV of what follows from that group's gap of the insulator. This design may miss by another amount.", "percent_of_stacks_with_a_gap": 100.0, "channel_gap_ev": 1.117, "values": {"electron_barrier_ev": 1.077, "hole_barrier_ev": 3.244, "insulator_gap_ev": 5.438, "density_g_cm3": 5.164, "optical_permittivity": 4.076}, "standard_errors_of_sampling": {"electron_barrier_ev": 0.135, "hole_barrier_ev": 0.084, "insulator_gap_ev": 0.163, "density_g_cm3": 0.035, "optical_permittivity": 0.044}, "standard_deviation_between_stacks_ev": 0.189, "with_the_glass_edges_from": {"r2scan": {"electron_barrier_ev": 0.505, "hole_barrier_ev": 2.301}, "hse06": {"electron_barrier_ev": 0.902, "hole_barrier_ev": 2.96}, "dielectric_dependent_pbe0_at_rest": {"electron_barrier_ev": 1.255, "hole_barrier_ev": 3.327}}, "tests_of_the_structures": {"stacks": {"calculated": 10, "passed": 10}, "cells_of_the_glass": {"calculated": 6, "passed": 6}}, "definitions": "The barrier for holes is the channel's valence edge less the insulator's, and that for electrons is the insulator's conduction edge less the channel's. By our own rule, the glass's valence edge passes over one filled level for every 20 anions, which in oxides usually puts it 0.2 to 0.7 eV under the highest, and with nitrogen can put it further. Its conduction edge passes over up to as many empty levels that are spread over fewer than ten atoms.", "run_times": ["r²SCAN and HSE06 on the channel's crystal in our DFT code (8 atoms): 26 s on 16 vCPUs (Intel Xeon).", "melt and quench of the insulator on the channel with PET-MAD, 10 runs (212 atoms): 579 to 1,297 s each on 16 vCPUs (AMD EPYC, Intel Xeon).", "r²SCAN relaxation of the stack in our DFT code, 10 runs (212 atoms): 162 to 468 s each on 16 vCPUs (AMD EPYC, Intel Xeon).", "melt, quench and vibrations of the glass with PET-MAD, on its energy's gradient, 6 runs (96 atoms): 1,839 to 2,223 s each on 4 vCPUs (Intel Xeon).", "r²SCAN relaxation of the glass in our DFT code, 6 runs (96 atoms): 202 to 1,079 s each on 16 vCPUs (AMD EPYC, Intel Xeon).", "levels of the glass in our DFT code, once with HSE06 and twice with dielectric-dependent PBE0, 6 runs (96 atoms): 278 to 300 s each on 16 vCPUs (AMD EPYC)."]}